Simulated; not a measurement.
{"material": "Cu(001) on NiSi(011) (MnP structure)", "family": "metal films on silicides and a germanide", "design": {"metal": "Cu(001)", "substrate": "NiSi(011)"}, "interface": "Cu(001) on NiSi(011) (MnP structure)", "metal_structure": "fcc", "model": "A clean film on a clean face, at 0 K. It is strained to a common cell with at least six of its atoms to a layer, and never to a smaller one or a multiple of that, even where the two lattices match, so it usually meets the face at many different sites. The work of adhesion is the work to part them, or twice the metal's surface energy if that is less. The contact angle follows from it by the Young–Dupré equation.", "method": "r²SCAN+rVV10 with PAW at 450 eV, in the DFT code. The learned potential PET-MAD searched for the face's reconstruction and the film's placing, and DFT relaxed the lowest that it found, with the ceramic's lower half held and the film's outer layers rigid. There is no dipole correction. Each material's crystal and surface energy, and an insulator's band edges, were calculated once beforehand, and aren't among this design's timed runs.", "check_against_measurements": {"summary": "No measurement of wetting was found for these crystals, so the values are unchecked. On insulating oxides and halides, the same method's changes were 0.73 J/m² off, against 0.84 for predicting none.", "properties": {}}, "work_of_adhesion_J_per_m2": 3.06, "work_to_part_J_per_m2": 3.06, "work_to_part_before_sides_relax_J_per_m2": 3.25, "work_to_part_by_PET_MAD_J_per_m2": 2.54, "given_back_as_sides_relax_J_per_m2": {"film": 0.12, "ceramic": 0.06}, "contact_angle_degrees": 59, "metal_surface_energy_J_per_m2": 2.02, "ceramic_surface_energy_mean_of_both_faces_J_per_m2": 1.97, "first_layer_above_highest_ceramic_atom_angstrom": 1.62, "first_layer_to_nearest_ceramic_atom": {"Cu–Si": {"least_angstrom": 2.21, "mean_angstrom": 2.35, "film_atoms": 10, "film_atoms_near_the_least": 10, "near_means_within_angstrom": 0.35}, "Cu–Ni": {"least_angstrom": 2.52, "mean_angstrom": 2.72, "film_atoms": 10, "film_atoms_near_the_least": 8, "near_means_within_angstrom": 0.35}}, "in_the_top_angstrom_of_a_cell_of_the_bare_face": "2 Si and 4 Ni", "area_angstrom2": 66.1, "film_principal_strains": [0.0286, 0.014], "angle_as_laid_between_film_shortest_in_plane_bond_and_face_shortest_repeat_degrees": 0.0, "k_mesh": [5, 2, 1], "crystals": ["NiSi is indexed in Pnma, with a = 5.106 Å, b = 3.337 Å, c = 5.549 Å, as DFT relaxed it. It started from the Crystallography Open Database's entry 2300558, which PET-MAD relaxed first."], "structure_relaxed_by_PET_MAD": {"cell_angstrom": [[5.106, 0.0, 0.0], [0.0, 12.95, 0.0], [0.0, 0.0, 25.415]], "elements": ["Si", "Si", "Si", "Si", "Ni", "Ni", "Ni", "Ni", "Ni", "Ni", "Ni", "Ni", "Si", "Si", "Si", "Si", "Si", "Si", "Si", "Si", "Ni", "Ni", "Ni", "Ni", "Ni", "Ni", "Ni", "Ni", "Si", "Si", "Si", "Si", "Si", "Si", "Si", "Si", "Ni", "Ni", "Ni", "Ni", "Ni", "Ni", "Ni", "Ni", "Si", "Si", "Si", "Si", "Cu", "Cu", "Cu", "Cu", "Cu", "Cu", "Cu", "Cu", "Cu", "Cu", "Cu", "Cu", "Cu", "Cu", "Cu", "Cu", "Cu", "Cu", "Cu", "Cu", "Cu", "Cu", "Cu", "Cu", "Cu", "Cu", "Cu", "Cu", "Cu", "Cu", "Cu", "Cu", "Cu", "Cu", "Cu", "Cu", "Cu", "Cu", "Cu", "Cu"], "positions_angstrom": [[3.425, 2.811, 5.5], [3.425, 9.286, 5.5], [4.239, 6.049, 5.501], [4.239, 12.524, 5.501], [0.003, 1.52, 6.281], [0.003, 7.994, 6.281], [2.553, 4.756, 6.278], [2.553, 11.231, 6.278], [5.042, 4.122, 6.485], [5.042, 10.596, 6.485], [2.62, 0.884, 6.486], [2.62, 7.359, 6.486], [0.93, 6.051, 7.211], [0.93, 12.526, 7.211], [1.627, 2.815, 7.211], [1.627, 9.289, 7.211], [3.5, 4.282, 8.248], [3.5, 10.757, 8.248], [4.16, 1.044, 8.248], [4.16, 7.519, 8.248], [0.041, 2.973, 8.989], [0.041, 9.448, 8.989], [2.513, 6.211, 8.989], [2.513, 12.686, 8.989], [5.063, 5.66, 9.336], [5.081, 12.122, 9.329], [2.593, 2.433, 9.341], [2.585, 8.874, 9.319], [0.942, 1.099, 10.063], [0.954, 7.566, 10.155], [1.583, 4.346, 10.1], [1.63, 10.791, 10.115], [4.218, 2.624, 11.103], [4.159, 9.119, 11.107], [3.498, 5.885, 11.126], [3.449, 12.329, 11.092], [0.036, 4.536, 11.942], [0.067, 11.078, 11.804], [2.505, 1.32, 11.795], [2.5, 7.814, 11.947], [2.584, 3.901, 12.033], [2.617, 10.465, 12.173], [5.056, 0.692, 12.031], [5.067, 7.221, 12.178], [0.96, 2.568, 12.939], [0.873, 9.234, 12.835], [1.659, 5.836, 12.833], [1.624, 12.453, 12.933], [5.12, 11.273, 14.416], [4.979, 8.682, 14.745], [5.177, 6.175, 14.588], [4.87, 3.662, 14.572], [5.137, 13.948, 14.559], [7.744, 11.368, 14.666], [7.634, 8.833, 14.501], [7.804, 6.298, 14.762], [7.491, 3.756, 14.559], [7.736, 14.076, 14.453], [6.4, 12.684, 16.326], [6.365, 10.093, 16.358], [6.393, 7.517, 16.403], [6.348, 4.926, 16.402], [6.349, 2.338, 16.329], [3.863, 12.703, 16.335], [3.824, 10.107, 16.383], [3.826, 7.513, 16.463], [3.817, 4.9, 16.407], [3.779, 2.32, 16.342], [5.096, 11.396, 18.135], [5.096, 8.806, 18.135], [5.096, 6.216, 18.135], [5.096, 3.626, 18.135], [5.096, 13.986, 18.135], [7.649, 11.396, 18.135], [7.649, 8.806, 18.135], [7.649, 6.216, 18.135], [7.649, 3.626, 18.135], [7.649, 13.986, 18.135], [6.372, 12.691, 19.915], [6.372, 10.101, 19.915], [6.372, 7.511, 19.915], [6.372, 4.922, 19.915], [6.372, 2.332, 19.915], [3.819, 12.691, 19.915], [3.819, 10.101, 19.915], [3.819, 7.511, 19.915], [3.819, 4.922, 19.915], [3.819, 2.332, 19.915]]}, "structure_relaxed_by_DFT": {"cell_angstrom": [[5.106, 0.0, 0.0], [0.0, 12.95, 0.0], [0.0, 0.0, 25.415]], "elements": ["Si", "Si", "Si", "Si", "Ni", "Ni", "Ni", "Ni", "Ni", "Ni", "Ni", "Ni", "Si", "Si", "Si", "Si", "Si", "Si", "Si", "Si", "Ni", "Ni", "Ni", "Ni", "Ni", "Ni", "Ni", "Ni", "Si", "Si", "Si", "Si", "Si", "Si", "Si", "Si", "Ni", "Ni", "Ni", "Ni", "Ni", "Ni", "Ni", "Ni", "Si", "Si", "Si", "Si", "Cu", "Cu", "Cu", "Cu", "Cu", "Cu", "Cu", "Cu", "Cu", "Cu", "Cu", "Cu", "Cu", "Cu", "Cu", "Cu", "Cu", "Cu", "Cu", "Cu", "Cu", "Cu", "Cu", "Cu", "Cu", "Cu", "Cu", "Cu", "Cu", "Cu", "Cu", "Cu", "Cu", "Cu", "Cu", "Cu", "Cu", "Cu", "Cu", "Cu"], "positions_angstrom": [[3.425, 2.811, 5.5], [3.425, 9.286, 5.5], [4.239, 6.049, 5.501], [4.239, 12.524, 5.501], [0.003, 1.52, 6.281], [0.003, 7.994, 6.281], [2.553, 4.756, 6.278], [2.553, 11.231, 6.278], [5.042, 4.122, 6.485], [5.042, 10.596, 6.485], [2.62, 0.884, 6.486], [2.62, 7.359, 6.486], [0.93, 6.051, 7.211], [0.93, 12.526, 7.211], [1.627, 2.815, 7.211], [1.627, 9.289, 7.211], [3.5, 4.282, 8.248], [3.5, 10.757, 8.248], [4.16, 1.044, 8.248], [4.16, 7.519, 8.248], [0.041, 2.973, 8.989], [0.041, 9.448, 8.989], [2.513, 6.211, 8.989], [2.513, 12.686, 8.989], [5.058, 5.648, 9.32], [5.075, 12.113, 9.313], [2.597, 2.42, 9.333], [2.587, 8.867, 9.303], [0.946, 1.092, 10.056], [0.956, 7.557, 10.14], [1.578, 4.337, 10.085], [1.624, 10.786, 10.104], [4.226, 2.61, 11.103], [4.162, 9.105, 11.1], [3.482, 5.868, 11.116], [3.442, 12.32, 11.091], [0.025, 4.526, 11.923], [0.064, 11.067, 11.801], [2.508, 1.313, 11.798], [2.5, 7.796, 11.928], [2.582, 3.89, 12.001], [2.616, 10.445, 12.137], [5.056, 0.675, 12.007], [5.058, 7.201, 12.134], [0.962, 2.559, 12.922], [0.881, 9.214, 12.807], [1.643, 5.816, 12.81], [1.615, 12.44, 12.918], [5.131, 11.287, 14.399], [4.959, 8.711, 14.697], [5.169, 6.201, 14.538], [4.929, 3.683, 14.546], [5.122, 13.944, 14.511], [7.759, 11.346, 14.611], [7.615, 8.81, 14.476], [7.812, 6.281, 14.698], [7.552, 3.73, 14.509], [7.722, 14.061, 14.416], [6.398, 12.681, 16.249], [6.369, 10.09, 16.291], [6.388, 7.514, 16.326], [6.364, 4.926, 16.317], [6.359, 2.339, 16.258], [3.853, 12.705, 16.263], [3.826, 10.112, 16.321], [3.82, 7.509, 16.379], [3.826, 4.902, 16.337], [3.794, 2.321, 16.27], [5.099, 11.395, 18.036], [5.099, 8.805, 18.036], [5.099, 6.215, 18.036], [5.099, 3.625, 18.036], [5.099, 13.985, 18.036], [7.652, 11.395, 18.036], [7.652, 8.805, 18.036], [7.652, 6.215, 18.036], [7.652, 3.625, 18.036], [7.652, 13.985, 18.036], [6.376, 12.69, 19.816], [6.376, 10.1, 19.816], [6.376, 7.51, 19.816], [6.376, 4.92, 19.816], [6.376, 2.33, 19.816], [3.823, 12.69, 19.816], [3.823, 10.1, 19.816], [3.823, 7.51, 19.816], [3.823, 4.92, 19.816], [3.823, 2.33, 19.816]]}, "run_times": ["search of a film's placings with PET-MAD (88 atoms): 80 s on 16 vCPUs (AMD EPYC).", "r²SCAN+rVV10 relaxation of a slab, 5 runs (40 to 88 atoms): 43 to 371 s each on 16 vCPUs (AMD EPYC, Intel Xeon)."]}